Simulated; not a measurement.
{"material": "SrSnO₃/Sr₀.₅Pb₀.₅ZrO₃ on SrSnO₃(001)", "family": "junctions of perovskite oxides", "design": {"substrate": "SrSnO3", "face": "001", "first": "SrSnO3", "second": "Sr0.5Pb0.5ZrO3"}, "junction": "SrSnO₃/Sr₀.₅Pb₀.₅ZrO₃ on SrSnO₃(001)", "structure": "perovskite", "substrate": "SrSnO₃", "face": "(001)", "method": {"program": "dft", "version": "0.2.0 for most permittivities and relaxations of superlattices", "settings": "PAW at 520 eV. Each layer is relaxed in r²SCAN as a strained bulk crystal. Its band edges are those of a dielectric-dependent hybrid, which is PBE0 with its share of exact exchange set once to the inverse of the layer's electronic permittivity in r²SCAN. r²SCAN adds the shifts from a finer k-mesh and from spin–orbit coupling. The potentials at the atoms of an r²SCAN superlattice line up the two layers, whose middles are held while the interfaces relax, and the barriers are the mean of its two interfaces'."}, "check_against_measurements": {"summary": "The barrier for holes was compared with five measured junctions (Schafranek et al., 2011; Treske et al., 2015; Baniecki et al., 2017; Kim et al., 2019; Hoffmann et al., 2026), which are too few for a verdict. Two of the five are photoemission values that their authors think 0.3 and 0.4 eV too small, and two more junctions were left out since laboratories disagree. Its mean error was 0.58 eV in a value, more than the measured values' mean size of 0.34 eV, and 0.43 eV in a change between two junctions, which beats predicting no change (0.73 eV) only through one of the five. Two barriers calculated as 1.1 eV were measured as 0.16 and 0.30 eV, and one calculated as −0.54 eV as 0.15 eV. HSE06, which hadn't been chosen beforehand, did better on the same five, with 0.37 eV in a value and 0.16 eV in a change. The barrier for electrons did worse than predicting no change, with a mean error of 1.2 eV on six junctions, whose values were derived from valence offsets and gaps, or from tunnelling fits that their authors call underestimates (Kim et al., 2017 and 2019; Cho et al., 2021). Alloys and the gaps are unchecked.", "properties": {"barrier for holes": {"bar": "missed, with too few cases, an error in a change of 0.43 eV, against a bar of 0.35 and 0.73 for predicting no change, and an error in a value of 0.58 eV, against a bar of 0.17", "least_change_taken_as_resolved": "0.75 eV"}}, "failed": {"barrier for electrons": "an error in a change of 0.83 eV, against a bar of 0.13 and 0.27 for predicting no change"}}, "warnings": "An alloy is one small ordered cell, the interfaces are undoped, and the atoms don't vibrate. Whether a layer could be grown, or would relax its strain, separate or take another structure, is untested. Each bulk layer keeps a centre of inversion, so a ferroelectric is calculated unpolarised. The superlattice's free planes can polarise. In five junctions with a titanate, barring their moves in the plane changed the r²SCAN line-up by up to 0.05 eV. Relaxed in the DFT code's r²SCAN, eleven alloys' lattice constants lay from 0.1% below to 0.8% above the interpolated ones, so an alloy's strains can be out by that much. Two B cations in equal amounts are in rock-salt order, whose gap may be far from a random alloy's. The layers share an AO plane at one interface and a BO₂ plane at the other, and the barriers are the mean of the two. Those planes leave no charge even where the cations' valences differ, so any electron gas is left out.", "definitions": "The barrier for electrons is the second layer's conduction edge less the first's, and that for holes is the first's valence edge less the second's. Of the four methods, the last is the result, and the only one that the check against measurements speaks of. The substrate only sets the lattice in the plane. Strain is positive under tension, against a lattice that in an alloy is interpolated linearly between calculated ones.", "barriers_from_the_first_layer_into_the_second_eV": {"r²SCAN": {"electrons": 1.479, "holes": -0.849}, "HSE06": {"electrons": 1.674, "holes": -1.22}, "dielectric-dependent hybrid": {"electrons": 1.529, "holes": -1.495}, "that hybrid with spin–orbit coupling": {"electrons": 1.376, "holes": -1.504}}, "calculated_alignment": "staggered (type II)", "layers": [{"material": "SrSnO₃", "is_an_ordered_model_of_an_alloy": false, "strains_along_the_cell_vectors_in_the_plane_percent": [0.0, 0.0], "principal_strains_in_the_plane_percent": [0.0, 0.0], "strain_along_the_growth_percent": -0.06, "mean_bonds_A": {"Sn–O": 2.06}, "mean_B_O_B_angles_degrees": {"in the plane": 158.3, "across the plane": 158.1}, "electronic_permittivity_r2scan": 3.98, "share_of_exact_exchange": 0.251, "orbitals_of_the_edges_r2scan": {"valence": {"O 2p": 0.992, "Sr 4p": 0.006}, "conduction": {"O 2s": 0.236, "O 2p": 0.208, "Sn 5s": 0.456, "Sr 4s": 0.007, "Sr 5s": 0.092}}, "gap_eV": {"r²SCAN": 2.631, "HSE06": 3.542, "dielectric-dependent hybrid": 4.276, "that hybrid with spin–orbit coupling": 4.281}, "structure_before_relaxing_A": {"symbols": ["O", "O", "O", "O", "O", "O", "O", "O", "O", "O", "O", "O", "Sn", "Sn", "Sn", "Sn", "Sr", "Sr", "Sr", "Sr"], "cell": [[5.723, 0.0, 0.0], [0.0, 5.723, 0.0], [0.0, 0.0, 8.094]], "positions": [[1.287675, 1.573825, -0.202339], [4.149175, 1.287675, 0.202339], [1.573825, 4.435325, -0.202339], [4.435325, 4.149175, 0.202339], [0.286166, 0.0, 2.0235], [2.575334, 2.8615, 2.0235], [1.287675, 1.573825, 4.249339], [4.149175, 1.287675, 3.844661], [1.573825, 4.435325, 4.249339], [4.435325, 4.149175, 3.844661], [-0.286166, 0.0, 6.0705], [3.147666, 2.8615, 6.0705], [0.0, 0.0, 0.0], [2.8615, 2.8615, 0.0], [0.0, 0.0, 4.047], [2.8615, 2.8615, 4.047], [2.8615, 0.0, 2.0235], [0.0, 2.8615, 2.0235], [2.8615, 0.0, 6.0705], [0.0, 2.8615, 6.0705]]}, "structure_after_relaxing_A": {"symbols": ["O", "O", "O", "O", "O", "O", "O", "O", "O", "O", "O", "O", "Sn", "Sn", "Sn", "Sn", "Sr", "Sr", "Sr", "Sr"], "cell": [[5.723, 0.0, 0.0], [0.0, 5.723, 0.0], [0.0, 0.0, 8.089537]], "positions": [[1.243903, 1.615774, 7.803698], [4.105403, 1.245726, 0.285839], [1.617597, 4.477274, 7.803698], [4.479097, 4.107226, 0.285839], [0.38416, 0.076092, 2.022384], [2.47734, 2.937592, 2.022384], [1.243903, 1.615774, 4.330608], [4.105403, 1.245726, 3.758929], [1.617597, 4.477274, 4.330608], [4.479097, 4.107226, 3.758929], [5.33884, -0.076092, 6.067153], [3.24566, 2.785408, 6.067153], [0.0, 0.0, -0.0], [2.8615, 2.8615, -0.0], [-0.0, 0.0, 4.044769], [2.8615, 2.8615, 4.044769], [2.892675, -0.151391, 2.022384], [-0.031175, 2.710109, 2.022384], [2.830325, 0.151391, 6.067153], [0.031175, 3.012891, 6.067153]]}}, {"material": "Sr₀.₅Pb₀.₅ZrO₃", "is_an_ordered_model_of_an_alloy": true, "strains_along_the_cell_vectors_in_the_plane_percent": [-1.82, -1.82], "principal_strains_in_the_plane_percent": [-1.82, -1.82], "strain_along_the_growth_percent": 1.58, "mean_bonds_A": {"Zr–O": 2.093}, "mean_B_O_B_angles_degrees": {"in the plane": 154.0, "across the plane": 160.2}, "electronic_permittivity_r2scan": 5.05, "share_of_exact_exchange": 0.198, "orbitals_of_the_edges_r2scan": {"valence": {"O 2p": 0.751, "Pb 6s": 0.24}, "conduction": {"O 2p": 0.015, "Zr 4d": 0.943, "Pb 6p": 0.036}}, "gap_eV": {"r²SCAN": 3.26, "HSE06": 3.996, "dielectric-dependent hybrid": 4.31, "that hybrid with spin–orbit coupling": 4.153}, "structure_before_relaxing_A": {"symbols": ["O", "O", "O", "O", "O", "O", "O", "O", "O", "O", "O", "O", "Zr", "Zr", "Zr", "Zr", "Sr", "Pb", "Sr", "Pb"], "cell": [[5.723, 0.0, 0.0], [0.0, 5.723, 0.0], [0.0, 0.0, 8.334268]], "positions": [[1.287675, 1.573825, -0.208368], [4.149175, 1.287675, 0.208368], [1.573825, 4.435325, -0.208368], [4.435325, 4.149175, 0.208368], [0.286134, 0.0, 2.083567], [2.575366, 2.8615, 2.083567], [1.287675, 1.573825, 4.375502], [4.149175, 1.287675, 3.958766], [1.573825, 4.435325, 4.375502], [4.435325, 4.149175, 3.958766], [-0.286134, 0.0, 6.250701], [3.147634, 2.8615, 6.250701], [0.0, 0.0, 0.0], [2.8615, 2.8615, 0.0], [0.0, 0.0, 4.167134], [2.8615, 2.8615, 4.167134], [2.8615, 0.0, 2.083567], [0.0, 2.8615, 2.083567], [2.8615, 0.0, 6.250701], [0.0, 2.8615, 6.250701]]}, "structure_after_relaxing_A": {"symbols": ["O", "O", "O", "O", "O", "O", "O", "O", "O", "O", "O", "O", "Zr", "Zr", "Zr", "Zr", "Sr", "Pb", "Sr", "Pb"], "cell": [[5.723, 0.0, 0.0], [0.0, 5.723, 0.0], [0.0, 0.0, 8.373061]], "positions": [[1.187693, 1.675304, 8.048635], [4.002196, 1.143572, 0.217489], [1.720804, 4.579428, 8.155573], [4.535307, 4.047696, 0.324426], [0.353538, 0.092427, 2.093265], [2.496626, 2.901424, 2.093265], [1.187693, 1.675304, 4.510957], [4.002196, 1.143572, 3.969042], [1.720804, 4.579428, 4.404019], [4.535307, 4.047696, 3.862104], [5.369462, -0.092427, 6.279796], [3.226374, 2.821576, 6.279796], [-0.0, -0.0, 0.0], [2.8615, 2.8615, 0.0], [-0.0, -0.0, 4.186531], [2.8615, 2.8615, 4.186531], [2.889859, -0.149753, 2.093265], [0.005971, 2.754741, 2.093265], [2.833141, 0.149753, 6.279796], [-0.005971, 2.968259, 6.279796]]}}], "superlattice": {"thicknesses_A": {"Sr₀.₅Pb₀.₅ZrO₃": 23.0, "SrSnO₃": 26.3}, "atoms_held": [1, 3, 6, 8, 11, 14, 17, 20, 23, 26, 29, 31, 34, 36, 39, 42, 45, 48, 51, 53, 56, 59, 63, 66, 70, 73, 76, 79, 82, 85, 89, 92, 95, 98, 102, 105, 108, 111, 115, 118], "structure_before_relaxing_A": {"symbols": ["O", "O", "O", "O", "O", "O", "O", "O", "O", "O", "O", "O", "O", "O", "O", "O", "O", "O", "O", "O", "O", "O", "O", "O", "O", "O", "O", "O", "O", "O", "O", "O", "O", "Zr", "Zr", "Zr", "Zr", "Zr", "Zr", "Zr", "Zr", "Zr", "Zr", "Zr", "Sr", "Sr", "Sr", "Pb", "Pb", "Pb", "Sr", "Sr", "Pb", "Pb", "Pb", "O", "O", "O", "O", "O", "O", "O", "O", "O", "O", "O", "O", "O", "O", "O", "O", "O", "O", "O", "O", "O", "O", "O", "O", "O", "O", "O", "O", "O", "O", "O", "O", "O", "O", "O", "O", "O", "O", "O", "Sn", "Sn", "Sn", "Sn", "Sn", "Sn", "Sn", "Sn", "Sn", "Sn", "Sn", "Sn", "Sn", "Sr", "Sr", "Sr", "Sr", "Sr", "Sr", "Sr", "Sr", "Sr", "Sr", "Sr", "Sr", "Sr"], "cell": [[5.723, 0.0, 0.0], [0.0, 5.723, 0.0], [0.0, 0.0, 49.316913]], "positions": [[1.187693, 1.675304, 48.992487], [1.187693, 1.675304, 8.048635], [1.187693, 1.675304, 16.421696], [4.002196, 1.143572, 8.59055], [4.002196, 1.143572, 16.963611], [1.720804, 4.579428, 49.099425], [1.720804, 4.579428, 8.155573], [1.720804, 4.579428, 16.528634], [4.535307, 4.047696, 8.697487], [4.535307, 4.047696, 17.070548], [0.353538, 0.092427, 2.093265], [0.353538, 0.092427, 10.466326], [0.353538, 0.092427, 18.839387], [2.496626, 2.901424, 2.093265], [2.496626, 2.901424, 10.466326], [2.496626, 2.901424, 18.839387], [1.187693, 1.675304, 4.510957], [1.187693, 1.675304, 12.884018], [1.187693, 1.675304, 21.257079], [4.002196, 1.143572, 3.969042], [4.002196, 1.143572, 12.342103], [4.002196, 1.143572, 20.715164], [1.720804, 4.579428, 4.404019], [1.720804, 4.579428, 12.77708], [1.720804, 4.579428, 21.150141], [4.535307, 4.047696, 3.862104], [4.535307, 4.047696, 12.235165], [4.535307, 4.047696, 20.608226], [5.369462, 5.630573, 6.279796], [5.369462, 5.630573, 14.652857], [3.226374, 2.821576, 6.279796], [3.226374, 2.821576, 14.652857], [3.226374, 2.821576, 23.025918], [0.0, -0.0, -0.0], [0.0, -0.0, 8.373061], [0.0, -0.0, 16.746122], [2.8615, 2.8615, 8.373061], [2.8615, 2.8615, 16.746122], [0.0, -0.0, 4.186531], [0.0, -0.0, 12.559592], [0.0, -0.0, 20.932653], [2.8615, 2.8615, 4.186531], [2.8615, 2.8615, 12.559592], [2.8615, 2.8615, 20.932653], [2.889859, 5.573247, 2.093265], [2.889859, 5.573247, 10.466326], [2.889859, 5.573247, 18.839387], [0.005971, 2.754741, 2.093265], [0.005971, 2.754741, 10.466326], [0.005971, 2.754741, 18.839387], [2.833141, 0.149753, 6.279796], [2.833141, 0.149753, 14.652857], [5.717029, 2.968259, 6.279796], [5.717029, 2.968259, 14.652857], [5.717029, 2.968259, 23.025918], [1.243903, 1.615774, 24.762463], [1.243903, 1.615774, 32.852], [1.243903, 1.615774, 40.941537], [4.105403, 1.245726, 25.334141], [4.105403, 1.245726, 33.423678], [4.105403, 1.245726, 41.513215], [4.105403, 1.245726, 0.285839], [1.617597, 4.477274, 24.762463], [1.617597, 4.477274, 32.852], [1.617597, 4.477274, 40.941537], [4.479097, 4.107226, 25.334141], [4.479097, 4.107226, 33.423678], [4.479097, 4.107226, 41.513215], [4.479097, 4.107226, 0.285839], [0.38416, 0.076092, 27.070686], [0.38416, 0.076092, 35.160223], [0.38416, 0.076092, 43.24976], [2.47734, 2.937592, 27.070686], [2.47734, 2.937592, 35.160223], [2.47734, 2.937592, 43.24976], [1.243903, 1.615774, 29.37891], [1.243903, 1.615774, 37.468447], [1.243903, 1.615774, 45.557984], [4.105403, 1.245726, 28.807231], [4.105403, 1.245726, 36.896768], [4.105403, 1.245726, 44.986305], [1.617597, 4.477274, 29.37891], [1.617597, 4.477274, 37.468447], [1.617597, 4.477274, 45.557984], [4.479097, 4.107226, 28.807231], [4.479097, 4.107226, 36.896768], [4.479097, 4.107226, 44.986305], [5.33884, 5.646908, 23.025918], [5.33884, 5.646908, 31.115455], [5.33884, 5.646908, 39.204992], [5.33884, 5.646908, 47.294529], [3.24566, 2.785408, 31.115455], [3.24566, 2.785408, 39.204992], [3.24566, 2.785408, 47.294529], [0.0, -0.0, 25.048302], [0.0, -0.0, 33.137839], [0.0, -0.0, 41.227376], [2.8615, 2.8615, 25.048302], [2.8615, 2.8615, 33.137839], [2.8615, 2.8615, 41.227376], [2.8615, 2.8615, -0.0], [0.0, -0.0, 29.093071], [0.0, -0.0, 37.182608], [0.0, -0.0, 45.272145], [2.8615, 2.8615, 29.093071], [2.8615, 2.8615, 37.182608], [2.8615, 2.8615, 45.272145], [2.892675, 5.571609, 27.070686], [2.892675, 5.571609, 35.160223], [2.892675, 5.571609, 43.24976], [5.691825, 2.710109, 27.070686], [5.691825, 2.710109, 35.160223], [5.691825, 2.710109, 43.24976], [2.830325, 0.151391, 23.025918], [2.830325, 0.151391, 31.115455], [2.830325, 0.151391, 39.204992], [2.830325, 0.151391, 47.294529], [0.031175, 3.012891, 31.115455], [0.031175, 3.012891, 39.204992], [0.031175, 3.012891, 47.294529]]}, "structure_after_relaxing_A": {"symbols": ["O", "O", "O", "O", "O", "O", "O", "O", "O", "O", "O", "O", "O", "O", "O", "O", "O", "O", "O", "O", "O", "O", "O", "O", "O", "O", "O", "O", "O", "O", "O", "O", "O", "Zr", "Zr", "Zr", "Zr", "Zr", "Zr", "Zr", "Zr", "Zr", "Zr", "Zr", "Sr", "Sr", "Sr", "Pb", "Pb", "Pb", "Sr", "Sr", "Pb", "Pb", "Pb", "O", "O", "O", "O", "O", "O", "O", "O", "O", "O", "O", "O", "O", "O", "O", "O", "O", "O", "O", "O", "O", "O", "O", "O", "O", "O", "O", "O", "O", "O", "O", "O", "O", "O", "O", "O", "O", "O", "O", "Sn", "Sn", "Sn", "Sn", "Sn", "Sn", "Sn", "Sn", "Sn", "Sn", "Sn", "Sn", "Sn", "Sr", "Sr", "Sr", "Sr", "Sr", "Sr", "Sr", "Sr", "Sr", "Sr", "Sr", "Sr", "Sr"], "cell": [[5.723, 0.0, 0.0], [0.0, 5.723, 0.0], [0.0, 0.0, 49.316913]], "positions": [[1.247632, 1.638236, 49.035086], [1.187693, 1.675304, 8.048635], [1.187285, 1.67632, 16.423057], [4.002196, 1.143572, 8.59055], [4.001237, 1.14444, 16.961186], [1.640744, 4.48726, 49.089719], [1.720804, 4.579428, 8.155573], [1.720097, 4.580751, 16.528126], [4.535307, 4.047696, 8.697487], [4.534078, 4.04998, 17.065991], [0.352793, 0.05852, 2.106918], [0.353538, 0.092427, 10.466326], [0.350597, 0.093942, 18.839273], [2.499464, 2.922062, 2.088056], [2.496626, 2.901424, 10.466326], [2.498367, 2.904557, 18.838911], [1.183985, 1.682333, 4.502842], [1.187693, 1.675304, 12.884018], [1.178354, 1.688006, 21.222492], [3.998716, 1.143756, 3.962383], [4.002196, 1.143572, 12.342103], [4.000984, 1.146628, 20.709598], [1.722135, 4.583189, 4.409334], [1.720804, 4.579428, 12.77708], [1.722366, 4.586115, 21.142455], [4.539183, 4.046944, 3.873638], [4.535307, 4.047696, 12.235165], [4.529977, 4.056151, 20.608047], [5.368435, 5.639118, 6.282027], [5.369462, 5.630573, 14.652857], [3.223504, 2.81889, 6.274621], [3.226374, 2.821576, 14.652857], [3.197923, 2.807174, 23.018866], [0.005208, 0.022724, 0.035586], [0.0, 0.0, 8.373061], [-0.001378, 0.000746, 16.744277], [2.8615, 2.8615, 8.373061], [2.862104, 2.86402, 16.745065], [-0.000799, 0.004873, 4.193296], [0.0, 0.0, 12.559592], [0.001957, -0.002048, 20.925502], [2.859729, 2.86303, 4.180788], [2.8615, 2.8615, 12.559592], [2.864992, 2.864421, 20.926789], [2.887833, 5.574632, 2.091781], [2.889859, 5.573247, 10.466326], [2.889143, 5.577674, 18.836663], [-0.011707, 2.793097, 2.077386], [0.005971, 2.754741, 10.466326], [0.009792, 2.75207, 18.844686], [2.83346, 0.149823, 6.281719], [2.833141, 0.149753, 14.652857], [5.716965, 2.96593, 6.276405], [5.717029, 2.968259, 14.652857], [5.757466, 2.925706, 23.042018], [1.247374, 1.612148, 24.764143], [1.243903, 1.615774, 32.852], [1.243905, 1.615969, 40.940059], [4.102925, 1.242656, 25.32888], [4.105403, 1.245726, 33.423678], [4.105644, 1.244516, 41.513384], [4.043731, 1.216223, 0.266254], [1.642811, 4.499045, 24.793074], [1.617597, 4.477274, 32.852], [1.618613, 4.477406, 40.94141], [4.46873, 4.116163, 25.37537], [4.479097, 4.107226, 33.423678], [4.480774, 4.10629, 41.512695], [4.469268, 4.090518, 0.305491], [0.382494, 0.08523, 27.070471], [0.38416, 0.076092, 35.160223], [0.387054, 0.078013, 43.248617], [2.474472, 2.920528, 27.073594], [2.47734, 2.937592, 35.160223], [2.477698, 2.936601, 43.250797], [1.244722, 1.613019, 29.384339], [1.243903, 1.615774, 37.468447], [1.249613, 1.613522, 45.561942], [4.107064, 1.245492, 28.813103], [4.105403, 1.245726, 36.896768], [4.10602, 1.244764, 44.98999], [1.617453, 4.475554, 29.376003], [1.617597, 4.477274, 37.468447], [1.620539, 4.475809, 45.559747], [4.478227, 4.106086, 28.808455], [4.479097, 4.107226, 36.896768], [4.482887, 4.103379, 44.979937], [5.376752, 5.687667, 23.017143], [5.338973, 5.644117, 31.116037], [5.33884, 5.646908, 39.204992], [5.370062, 5.646547, 47.287396], [3.245591, 2.786491, 31.116506], [3.24566, 2.785408, 39.204992], [3.251452, 2.80271, 47.300503], [-0.006854, -0.015984, 25.046649], [0.0, 0.0, 33.137839], [0.000821, -0.000314, 41.22662], [2.870563, 2.865766, 25.053489], [2.8615, 2.8615, 33.137839], [2.861913, 2.861047, 41.22861], [2.855337, 2.861841, 0.028137], [-5.3e-05, -0.001727, 29.093899], [0.0, 0.0, 37.182608], [0.001124, -0.001859, 45.268143], [2.86138, 2.859529, 29.095199], [2.8615, 2.8615, 37.182608], [2.866009, 2.861495, 45.276195], [2.890388, 5.574076, 27.077459], [2.892675, 5.571609, 35.160223], [2.89463, 5.570281, 43.250908], [5.692313, 2.703263, 27.080911], [5.691825, 2.710109, 35.160223], [5.693844, 2.708607, 43.24708], [2.834623, 0.146021, 23.018442], [2.830347, 0.150254, 31.116587], [2.830325, 0.151391, 39.204992], [2.841156, 0.149989, 47.292853], [0.03049, 3.012049, 31.117774], [0.031175, 3.012891, 39.204992], [0.036181, 3.015168, 47.279457]]}}, "run_times": ["r²SCAN relaxation of a strained layer in the DFT code, 4 runs (20 atoms): 24 to 76 s each on 16 vCPUs (AMD EPYC, Intel Xeon).", "r²SCAN bands and permittivity of a strained layer in the DFT code, 2 runs (20 atoms): 63 to 75 s each on 16 vCPUs (AMD EPYC).", "r²SCAN, HSE06, dielectric-dependent hybrid and spin–orbit levels of a strained layer in the DFT code, 2 runs (20 atoms): 184 to 257 s each on 16 vCPUs (Intel Xeon).", "r²SCAN relaxation of the superlattice (120 atoms): 149 s on 16 vCPUs (AMD EPYC)."]}